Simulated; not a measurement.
{"title": "Selective deposition: MoO₂Cl₂ [dichlorodioxomolybdenum] on a layer of the inhibitor hexyne [3-hexyne] on bare Ru(0001)", "layer": {"each_molecule_binds_by": "hexyne → C₆H₉* + ½ H₂", "molecules_in_the_full_cell": 5, "molecules_per_nm2": 3.2, "note": "The layer is taken as given here, whether or not it would form and last at a process's temperature."}, "notation": "A star marks what is bound to the surface, and an inhibitor's group is written as its formula in square brackets.", "series": [{"series": "Selective deposition: MoO₂Cl₂ [dichlorodioxomolybdenum] on a layer of hexyne [3-hexyne] on each surface", "what_changes": "the surface"}, {"series": "Selective deposition: each precursor on a layer of hexyne [3-hexyne] on bare Ru(0001)", "what_changes": "the precursor"}, {"series": "Selective deposition: MoO₂Cl₂ [dichlorodioxomolybdenum] on a layer of each inhibitor on bare Ru(0001)", "what_changes": "the inhibitor"}], "method": {"slab": "The slab was cut from the bulk crystal, with 4 atomic layers. The lowest 2 are held at the bulk's places. Its pattern was then repeated in a wider cell. Learned potentials proposed the layer's packing. For this record DFT relaxed all but the 50 held atoms of the slab's 175 (Ru₁₀₀C₃₀H₄₅), in a periodic cell of 13.49 by 13.49 Å at 120° (1.57 nm²) that is 27.5 Å high. Those atoms and that height are the full layer's.", "dft": "Plane-wave PAW DFT, with a cutoff of 540 eV (around which the plane waves fade out), a 2×2 mesh of k-points shifted from Γ by 0.5 and 0.5 of a step, Gaussian smearing of 0.2 eV and a dipole correction. Each gas is one molecule in a box, at the same cutoff. Structures were converged on r²SCAN+rVV10's own forces, to 0.05 eV/Å, or at worst 0.1, unless a doubt says otherwise, by our optimiser, in which a learned potential only chooses the next point. Each energy is then a single point with a search for lower electronic states, magnetic ones included. The values in optB88-vdW and rev-vdW-DF2 are such single points on r²SCAN+rVV10's structures, and not those methods' own minima or saddles. The values on a finer k-mesh are single points on the same structures.", "search": "The structures were proposed by the potential PET-MAD (PET-MAD-S 1.6, learned from r²SCAN without spin), with D3(BJ) added. For binding, the whole precursor was dropped on the layer from up to 32 starts, and the lowest were briefly annealed with the layer. A reaction's own start counts as bound too, unless the potential's way in to it has a hump that would hinder it. A lower start behind such a hump is noted, or listed as a reaction if it binds by over 1.8 eV. Each search's energies count from the lowest, in DFT, of a few forms of the layer alone, among them any lower one that it had itself made. These reactions were searched, unless a note says otherwise: the sort that is fastest on the clean face and up to two others, at the roomiest places that the layer leaves, and the likeliest of a few sorts of attack on the inhibitor. For each, the precursor was lowered into the layer from up to 32 starts, held with its bonds half made, and annealed. The lowest structures were climbed to saddles, or scanned along those bonds. Where the top was low, the precursor was also drawn back out by stages, to look for a higher point on its way in. DFT then converged the best path's top and its products, but didn't follow the path between them. A saddle has a negative curvature in DFT along the reacting bonds, and may have soft unstable motions besides. Where none was reached, the top is a structure that springs held, without the springs' energy, which can lie above or below the true saddle. Where the way in has a top too, the values are for the one whose free energy at 500 K is estimated to be higher, and each rate takes whichever is higher by its own method and temperature. A second learned potential also annealed some of the best structures, and its structure is used where DFT found that clearly lower. A lower pose or path, or another reaction altogether, may exist.", "states": "All of these are r²SCAN+rVV10's, unless a key names another method. An atom's number is its place in the cell, and a bonded neighbour is any atom within about 1.3 times the sum of the covalent radii, which at a saddle can be a mere contact. Energies count from the surface before the step, with any arriving gas far away. The dipole is the whole cell's, and is positive where its positive end is on top. The room above a site is the mean distance to the inhibitors' nearest heavy atom from points 1.5, 3 and 4.5 Å above it, each counted up to 6 Å. Positions are those of the precursor and the atoms that hold it, with the vacuum along +z.", "rates": "Rates are by transition-state theory, from each named method's energies on r²SCAN+rVV10's structures, with a value for each temperature. The spread is the range of the methods' logarithms. rev-vdW-DF2 and optB88-vdW are close kin, so their agreement shows little. Gases are ideal, with their translation, rigid rotation, symmetry number and spin. Vibrations from the clean face are r²SCAN+rVV10's harmonic ones for the same sort of state without the inhibitor, so they leave out any entropy that crowding takes. Estimated vibrations come from a rule of ours, which turns a gas's rigid motions into soft vibrations and is fitted to calculated ones, so their prefactors are only typical ones. On 919 calculated states, most of them outside that fit, it misses the free energy's thermal part by 12% on average (about 13-fold in a rate at 280 °C), and by far more with bulky ligands, so it's shifted to match a like calculated state where there is one. Every site is taken to cover 0.2 nm², to match the calculated one, to ignore its neighbours and to trap each molecule that strikes it while it's empty. Desorption follows from that by detailed balance. “At once” marks a constant over kT/h, about 10¹³ s⁻¹, where this theory fails and no spread is given. A reaction's rate is how fast an unreacted site is converted for good, if that were its only reaction. A product can fall back until its by-product leaves, or until a further step uses it up, which is assumed to take a second. Only the time that a site spends unreacted is counted, so a rate can exceed that step's. The rate includes the wait for a molecule, so it can't exceed the collisions, and methods that all reach that limit may still differ on the barrier. Tunnelling, other conformers and a weakly bound molecule's free gliding are left out, so the spread isn't the whole error. These are single steps on an ideal face, and not rates of growth."}, "known_errors": ["This method's transition states missed our check against measurements: r²SCAN+rVV10 put 18 of 19, mostly of small molecules on silicon and metals, lower against the gas than experiments do, and was off by 0.38 eV on average (76% of their mean size, or 3.7 decades in a rate at 250 °C), and rev-vdW-DF2 by 0.30 eV (59%). A second check judged r²SCAN+rVV10's mean errors by pass marks that we fixed beforehand. Its measurements are mostly of small molecules, and its desorptions mostly of weakly bound ones, near 200 K. The 55 free-energy barriers to desorption from metals were 22% off, mostly too high, which passes, but is no better than guessing one value for all (rev-vdW-DF2 was 30% off, mostly too low, and misses). Without Au and Ag r²SCAN+rVV10's error is 32%, which would miss. The 31 on bare oxides and graphite were 18% off, which passes (rev-vdW-DF2 was 29% off, and misses). The 20 prefactors of desorption were 1.5 decades off, mostly too high, which only just passes, but is no better than guessing one value for all. The 16 free-energy barriers to a first reaction on metals were 26% off, mostly too low, which misses (rev-vdW-DF2 was 26% off, mostly too low, and misses). The 14 free-energy barriers to a layer's decomposition on metals were 51% off, mostly too high, which misses, and is no better than guessing one value for all (rev-vdW-DF2 was 50% off, and misses). The worst was four times too high, in a perfect layer that left its fragments no free site, and 3 more layers gave no value. The 10 chances that a precursor reacts at a collision were 4.2 decades off, too high in 8, which misses, and is no better than guessing one value for all (rev-vdW-DF2 was 4.0 decades off, too high in 8, and misses). About half of those references are our estimates from the dose that saturates a face, whereas the calculation is for its best site. The 12 chances that H₂ or CH₄ reacts at a collision with a metal were 1.6 decades off, too high in 12, which passes (rev-vdW-DF2 was 1.0 decades off, too high in 10, and passes). The 43 full layers' densities were 27% off, which misses. On metals the outcome was right for 42 of 43 molecules that react on heating, and 18 of 27 that leave whole, which misses. Another 5 of its slowest cases hadn't ended. No rate was checked for a precursor of Mo, Ru or Hf, on a native oxide, or for any precursor on a layer.", "The layer is one packing in a small periodic cell, on an ideal slab, and a missing molecule repeats in every cell. A real layer has a range of gaps, and boundaries and dirt, and can spread aside to make room. A co-reactant can also change it, as by hydrolysing a silane's remaining ligands. So these numbers don't say whether a real film grows. No barrier in a layer has been checked against a measurement.", "Forty cases on layers were searched again, from another seed and with twice the effort. In r²SCAN+rVV10, 76 bound states moved by 0.06 eV on average (5% of the binding), and three were lower by 0.2 to 0.9 eV. 126 reactions' tops moved by 0.15 eV (13% of their mean distance from the gas's level): 12 were lower by 0.2 to 1.3 eV, and 14 higher by 0.2 to 1.0. So the fastest rate at 250 °C moved over a hundredfold on 17 of 75 faces. Both searches share their potentials and their rules for sites, and can miss the same path.", "Outside the rates, energies are electronic ones, extrapolated to no smearing, with no zero-point, thermal or entropy terms and no spin–orbit coupling. They hold for this slab and coverage, and the slab's size wasn't varied for this case.", "These are calculated steps on ideal slabs, and no forecast of whether or where a film grows, even where the methods agree. A rule that we built on such steps called 22 of 50 published cases of selective deposition rightly (44%), where always saying “no selectivity” gets 25."], "on_the_full_layer": {"the_layer_alone": {"room_above_the_roomiest_site_Å": 2.4, "work_function_eV": 3.4, "dipole_e_Å": 1.52}, "binding": {"value": {"quantity": "adsorption energy of the whole precursor, which is negative where it binds", "eV": {"r²SCAN+rVV10": -0.68, "optB88-vdW": -0.72, "rev-vdW-DF2": -0.56, "r²SCAN+rVV10 on a finer k-mesh": -0.69}, "agreement": "The slab's 3 methods with dispersion agree on the sign, and span 0.16 eV, or 24% of r²SCAN+rVV10's value."}, "held_by": "no bond or hydrogen bond, going by distances", "shortest_distances_Å": {"its O to an inhibitor's H": 2.49}, "height_of_its_Mo_above_the_undisturbed_layer's_highest_heavy_atom_Å": 2.2, "bader_charge_of_the_bound_molecule_e": -0.38}, "reactions": [{"sort": "scission of its Mo–Cl bond", "equation": "MoO₂Cl₂ → MoO₂Cl* + Cl*", "outcome": "Its products lie above any top that was found, so it rises to them.", "values": [{"quantity": "reaction energy with all the products on the surface, from the layer and the gas apart", "eV": {"r²SCAN+rVV10": -0.07, "optB88-vdW": 0.18, "rev-vdW-DF2": 0.29, "r²SCAN+rVV10 on a finer k-mesh": -0.04}, "agreement": "The slab's 3 methods with dispersion disagree on the sign, and span 0.36 eV, about a value near zero."}], "states": [{"state": "the products on the surface", "energy_eV": -0.07, "lengths_Å": {"Mo176–Cl180": 3.06, "Cl180–Ru76": 2.49}, "height_of_its_Mo_above_the_undisturbed_layer's_highest_heavy_atom_Å": 0.3, "bonded_neighbours_Å": {"Ru76": "C149 2.17, C148 2.22, Cl180 2.49, 9 Ru at 2.69 to 2.82", "Mo176": "O177 1.68, O178 1.69, C147 2.21, Cl179 2.30", "Cl180": "Ru96 2.48, Ru76 2.49, Ru80 2.55"}, "bader_charges_e": {"Ru76": 0.26, "Mo176": 2.32, "Cl180": -0.54}, "work_function_eV": 4.09, "dipole_e_Å": 0.92}]}, {"sort": "scission of its Mo–O bond", "equation": "MoO₂Cl₂ → MoOCl₂* + O*"}], "not_searched": ["No attack on the inhibitor was searched, since none of the usual sorts suits it and this precursor."], "rates": {"celsius": [250, 400, 550], "gas_pressure_Pa": 10, "log10_collisions_with_a_site_per_second": [4.2, 4.2, 4.1], "the_whole_molecule": {"vibrations": "estimated", "entropy_of_adsorption_J_per_mol_K_at_400_C_and_1_bar": -163, "desorption": {"log10_prefactor_per_second_at_400_C": 16.4, "arrhenius_activation_energy_eV_at_400_C": {"r²SCAN+rVV10": 0.54, "optB88-vdW": 0.57}, "log10_rate_constant_per_second": {"r²SCAN+rVV10": [11.2, 12.4, 13.1], "rev-vdW-DF2": [12.4, "at once", "at once"], "optB88-vdW": [10.9, 12.1, 12.9], "spread": [1.5, null, null]}}, "log10_share_of_sites_taken_if_it_did_not_react": {"r²SCAN+rVV10": [-7.0, -8.2, -9.0], "rev-vdW-DF2": [-8.2, -9.2, -9.8], "optB88-vdW": [-6.6, -8.0, -8.8], "spread": [1.6, 1.2, 1.0]}}, "reactions": [{"equation": "MoO₂Cl₂ → MoO₂Cl* + Cl*", "note": "Its energy rises all the way to its products, with no transition state. By r²SCAN+rVV10 at 250 °C its product mostly falls back, so its rate rests on the assumed further step, and would be higher if that is quicker.", "vibrations": "from the clean face and estimated", "log10_rate_per_site_per_second_if_it_were_the_only_reaction": {"r²SCAN+rVV10": [-13.8, -13.7, -13.7], "rev-vdW-DF2": [-17.2, -16.4, -15.9], "optB88-vdW": [-16.1, -15.5, -15.1], "spread": [3.4, 2.7, 2.2]}}, {"equation": "MoO₂Cl₂ → MoOCl₂* + O*"}]}}, "on_the_layer_with_one_molecule_missing": {"the_layer_alone": {"room_above_the_roomiest_site_Å": 2.9, "work_function_eV": 3.57, "dipole_e_Å": 1.39}, "binding": {"value": {"quantity": "adsorption energy of the whole precursor, which is negative where it binds", "eV": {"r²SCAN+rVV10": -0.57, "optB88-vdW": -0.63, "rev-vdW-DF2": -0.47, "r²SCAN+rVV10 on a finer k-mesh": -0.58}, "agreement": "The slab's 3 methods with dispersion agree on the sign, and span 0.16 eV, or 28% of r²SCAN+rVV10's value."}, "held_by": "no bond or hydrogen bond, going by distances", "shortest_distances_Å": {"its Mo to an inhibitor's H": 3.16}, "height_of_its_Mo_above_the_undisturbed_layer's_highest_heavy_atom_Å": 2.1, "bader_charge_of_the_bound_molecule_e": -0.33}, "reactions": [{"sort": "scission of its Mo–Cl bond", "equation": "MoO₂Cl₂ → MoO₂Cl* + Cl*"}, {"sort": "scission of its Mo–O bond", "equation": "MoO₂Cl₂ → MoOCl₂* + O*"}], "not_searched": ["No attack on the inhibitor was searched, since none of the usual sorts suits it and this precursor."], "rates": {"celsius": [250, 400, 550], "gas_pressure_Pa": 10, "log10_collisions_with_a_site_per_second": [4.2, 4.2, 4.1], "the_whole_molecule": {"vibrations": "estimated", "entropy_of_adsorption_J_per_mol_K_at_400_C_and_1_bar": -163, "desorption": {"log10_rate_constant_per_second": {"r²SCAN+rVV10": [12.3, "at once", "at once"], "rev-vdW-DF2": ["at once", "at once", "at once"], "optB88-vdW": [11.7, 12.8, "at once"]}}, "log10_share_of_sites_taken_if_it_did_not_react": {"r²SCAN+rVV10": [-8.1, -9.1, -9.7], "rev-vdW-DF2": [-9.0, -9.8, -10.3], "optB88-vdW": [-7.5, -8.6, -9.3], "spread": [1.5, 1.2, 1.0]}}, "reactions": [{"equation": "MoO₂Cl₂ → MoO₂Cl* + Cl*"}, {"equation": "MoO₂Cl₂ → MoOCl₂* + O*"}]}}, "run_times": ["annealing of the layer with the learned potential PET-MAD and D3(BJ), 2 runs (160 to 175 atoms): 296 to 1,172 s each on 16 vCPUs (AMD EPYC, Intel Xeon).", "search for the precursor's poses on the layer with the learned potential PET-MAD and D3(BJ), 2 runs (165 to 180 atoms): 526 to 535 s each on 16 vCPUs (AMD EPYC).", "search for the precursor's reaction in the layer with the learned potential PET-MAD and D3(BJ), 4 runs (165 to 180 atoms): 2,855 to 4,525 s each on 16 vCPUs (AMD EPYC, Intel Xeon).", "r²SCAN+rVV10 relaxation of a molecule in the DFT code, with the learned potential PET-MAD choosing the steps (5 atoms): 22 s on 8 vCPUs (AMD EPYC).", "r²SCAN+rVV10 single point of a molecule in the DFT code, with a search for lower electronic states, 2 runs (5 atoms): 27 to 33 s each on 8 vCPUs (AMD EPYC).", "r²SCAN+rVV10 relaxation, with the learned potential PET-MAD choosing the steps, 11 runs (160 to 180 atoms): 80 to 1,138 s each on 16 vCPUs (AMD EPYC, Intel Xeon).", "anneals by molecular dynamics, and relaxations with a learned potential, and not DFT, 6 runs (165 to 180 atoms): 82 to 172 s each on one shared H100.", "r²SCAN+rVV10 single point, with a search for lower electronic states, 13 runs (160 to 180 atoms): 1,723 to 9,538 s each on 16 vCPUs (AMD EPYC, Intel Xeon).", "r²SCAN+rVV10 held relaxation, with the learned potential PET-MAD choosing the steps, 3 runs (165 to 180 atoms): 388 to 622 s each on 16 vCPUs (Intel Xeon).", "r²SCAN+rVV10 search for a saddle in the DFT code, with the learned potential PET-MAD choosing the steps, 3 runs (165 to 180 atoms): 1,244 to 7,118 s each on 16 vCPUs (AMD EPYC, Intel Xeon).", "r²SCAN+rVV10 held relaxation, with the learned potential PET-MAD choosing the steps, 2 runs (165 to 180 atoms): 998 to 2,828 s each on 32 vCPUs (AMD EPYC, Intel Xeon).", "r²SCAN+rVV10 single point, with a search for lower electronic states, 4 runs (165 to 180 atoms): 1,233 to 3,485 s each on 32 vCPUs (AMD EPYC, Intel Xeon).", "rev-vdW-DF2 single point, with a search for lower electronic states, 8 runs (160 to 180 atoms): 833 to 3,267 s each on 16 vCPUs (AMD EPYC, Intel Xeon).", "optB88-vdW single point, with a search for lower electronic states, 8 runs (160 to 180 atoms): 911 to 3,188 s each on 16 vCPUs (AMD EPYC, Intel Xeon).", "r²SCAN+rVV10 single point, with a search for lower electronic states, 11 runs (160 to 180 atoms): 1,177 to 3,241 s each on 60 vCPUs (AMD EPYC, Intel Xeon).", "rev-vdW-DF2 single point of a molecule in the DFT code, with a search for lower electronic states (5 atoms): 16 s on 8 vCPUs (AMD EPYC).", "optB88-vdW single point of a molecule in the DFT code, with a search for lower electronic states (5 atoms): 15 s on 8 vCPUs (AMD EPYC).", "rev-vdW-DF2 single point, with a search for lower electronic states, 5 runs (165 to 180 atoms): 439 to 1,441 s each on 32 vCPUs (AMD EPYC, Intel Xeon).", "optB88-vdW single point, with a search for lower electronic states, 5 runs (165 to 180 atoms): 367 to 1,212 s each on 32 vCPUs (AMD EPYC, Intel Xeon).", "a run of the DFT code that needed more memory, 2 runs (165 atoms): 1,076 to 1,520 s each on 60 vCPUs (AMD EPYC, Intel Xeon)."]}